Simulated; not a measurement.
{"formula": "CaCuZn6", "space_group": "P4/mmm", "property": "relaxed structure and formation energy", "method": {"name": "r²SCAN", "program": "dft", "known_error": "On alloys and other crystals with few anions or none in our tests, it missed measured formation enthalpies by 0.05 eV per atom and volumes by 1.5% on average. Its competing phases and elements may have used any of our builds. Put on one zero, their energies agreed within 0.13 meV per atom in nine of ten, but about one magnetic run in fifty ended in another state."}, "notes": ["A learned potential took the relaxation's first steps, and DFT finished it. No distortion of lower symmetry was looked for, except any that an order of spins or orbitals brings, so the crystal may be unstable against one.", "The hull is built from a list of measured and predicted phases of these elements, in the same method. Most of those were relaxed by a learned potential and then loosely by DFT, which in a few left the potential's cell as it was.", "In our tests the cohesive energies of 22 transition metals missed by 0.4 eV per atom on average, and a compound carries its elements' errors in proportion.", "The states at the Fermi level are averaged over about 0.1 eV.", "A label such as Zn1 counts that element's sites, in the structure's order.", "The formation energy is relative to fcc Ca, fcc Cu and hcp Zn.", "Our list of phases has no other structure of this formula, so none was compared."], "structure": {"cell": {"a": 4.124, "c": 8.126}, "sites": [["Ca", "1a", 0, 0, 0], ["Cu", "1b", 0, 0, 0.5], ["Zn", "2h", 0.5, 0.5, 0.151], ["Zn", "4i", 0, 0.5, 0.3352]], "relaxed_in": "r²SCAN", "before_relaxation": {"source": "a calculated one from the Alexandria database", "space_group": "P4/mmm", "cell": {"a": 4.111, "c": 8.546}, "sites": [["Ca", "1a", 0, 0, 0], ["Cu", "1b", 0, 0, 0.5], ["Zn", "2h", 0.5, 0.5, 0.1459], ["Zn", "4i", 0, 0.5, 0.333]]}}, "values": {"formation_energy_eV_per_atom": -0.129, "energy_above_hull_meV_per_atom": 107, "cohesive_energy_eV_per_atom": 1.98, "band_gap_eV": 0.0, "states_at_fermi_level_per_eV_per_atom": 0.38, "unenhanced_sommerfeld_coefficient_mJ_per_K2_per_mol_of_atoms": 0.89, "density_g_per_cm3": 5.96, "volume_Å3_per_atom": 17.27, "magnetic_order": "none", "dimensions_of_bonding": 3, "is_polar": false, "nearest_neighbours_Å": {"Zn–Zn": 2.45, "Cu–Zn": 2.46, "Ca–Zn": 3.16}, "neighbours": {"Ca": "16 Zn (8 at 3.16 and 8 at 3.42 Å)", "Cu": "8 Zn at 2.46 Å [cube]", "Zn1": "5 Zn (1 at 2.45 and 4 at 2.55 Å) and 4 Ca at 3.16 Å", "Zn2": "2 Cu at 2.46 Å, 7 Zn (2 at 2.55, 1 at 2.68 and 4 at 2.92 Å) and 2 Ca at 3.42 Å"}, "lowest_mixture_of_other_formulas": [{"formula": "CaCu2Zn9", "space_group": "I4_1/amd", "share_of_atoms": 0.5, "formation_energy_eV_per_atom": -0.216, "structure_is_from": "Alexandria"}, {"formula": "CaZn5", "space_group": "P6/mmm", "share_of_atoms": 0.375, "formation_energy_eV_per_atom": -0.263, "structure_is_from": "the Materials Project"}, {"formula": "CaCu2Zn3", "space_group": "P6/mmm", "share_of_atoms": 0.125, "formation_energy_eV_per_atom": -0.239, "structure_is_from": "Alexandria"}], "energy_above_that_mixture_meV_per_atom": 107}, "notes_on_the_results": {"notes": ["No lower state came from starting with parallel spins."]}, "run_times": {"relaxation_and_ground_state": ["The learned potential PET-MAD, first guess at the structure, which DFT may not use (8 atoms): 10 s on 4 vCPUs (Intel Xeon).", "r²SCAN single point, 5 runs (8 atoms): from 8 s (216 k-points, light settings) to 23 s (648 k-points) on 4 vCPUs (Intel Xeon), summing to 81 s.", "r²SCAN relaxation (8 atoms, 294 k-points, 5 steps): 20 s on 4 vCPUs (Intel Xeon).", "r²SCAN relaxation (8 atoms, 648 k-points, 5 steps): 14 s on 16 vCPUs (Intel Xeon).", "r²SCAN single point with band energies (8 atoms, 300 k-points, bands at 160 k-points): 18 s on 4 vCPUs (Intel Xeon).", "Together these used 12 vCPU-minutes."]}}